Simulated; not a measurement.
{"formula": "Cs4Rb3KH8", "space_group": "R-3m", "property": "Bader charges", "method": {"name": "r²SCAN+rVV10, with Bader's analysis of the density", "program": "our DFT code", "known_error": "In our tests on over 100 crystals, our DFT code's and VASP's mean charges of an element differed by 0.01 e in the median, and by about 0.3 e at most, in perchlorates, where our DFT code's match a calculation with all the electrons."}, "notes": ["A Bader charge is not an oxidation state: in a salt it's usually smaller, and in an alloy it also counts how the atoms share the space.", "Our own script averages the atoms' charges, and gives any maximum of the density on a bond between two like atoms of a non-metal or metalloid to those atoms.", "The remaining notes are on the crystal's structure and ground state.", "The gap in r²SCAN+rVV10 is typically 20 to 30% too narrow, by our tests."], "values": {"mean_charges_e": {"Cs": 0.75, "Rb": 0.78, "K": 0.8, "H": -0.77}, "mean_basin_volumes_Å3": {"Cs": 41.4, "Rb": 31.8, "K": 25.4, "H": 20.4}}, "structure": {"cell": {"a": 8.551, "c": 21.273}, "sites": [["Cs", "3a", 0, 0, 0], ["Cs", "9e", 0.5, 0, 0], ["Rb", "9d", 0.5, 0, 0.5], ["K", "3b", 0, 0, 0.5], ["H", "6c", 0, 0, 0.2446], ["H", "18h", 0.1638, 0.8362, 0.5767]], "relaxed_in": "r²SCAN+rVV10", "starting_structure": "a calculated one from the Alexandria database"}, "ground_state": {"method": "r²SCAN+rVV10", "program": "our DFT code", "energy_above_hull_meV_per_atom": 12, "magnetic_order": "none"}, "run_times": {"this_property": ["Our DFT code, r²SCAN+rVV10 single point with Bader charges (16 atoms, 108 k-points): 22 s on 4 vCPUs (Intel Xeon)."]}}